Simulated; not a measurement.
{"formula": "TiNiCuZn", "space_group": "F-43m", "property": "relaxed structure and formation energy", "method": {"name": "r²SCAN", "program": "dft", "known_error": "On alloys and other crystals with few anions or none in our tests, it missed measured formation enthalpies by 0.05 eV per atom and volumes by 1.5% on average. Its competing phases and elements may have used any of our builds. Put on one zero, their energies agreed within 0.13 meV per atom in nine of ten, but about one magnetic run in fifty ended in another state."}, "notes": ["A learned potential took the relaxation's first steps, and DFT finished it. No distortion of lower symmetry was looked for, except any that an order of spins or orbitals brings, so the crystal may be unstable against one.", "The hull is built from a list of measured and predicted phases of these elements, in the same method. Most of those were relaxed by a learned potential and then loosely by DFT, which in a few left the potential's cell as it was.", "In our tests the cohesive energies of 22 transition metals missed by 0.4 eV per atom on average, and a compound carries its elements' errors in proportion.", "The states at the Fermi level are averaged over about 0.1 eV.", "The formation energy is relative to ω-Ti (lower in r²SCAN than its usual form), ferromagnetic fcc Ni, fcc Cu and hcp Zn.", "Our list of phases has no other structure of this formula, so none was compared."], "values": {"formation_energy_eV_per_atom": -0.281, "energy_above_hull_meV_per_atom": 19, "cohesive_energy_eV_per_atom": 3.96, "band_gap_eV": 0.0, "states_at_fermi_level_per_eV_per_atom": 0.78, "unenhanced_sommerfeld_coefficient_mJ_per_K2_per_mol_of_atoms": 1.84, "density_g_per_cm3": 7.71, "volume_Å3_per_atom": 12.68, "magnetic_order": "none", "dimensions_of_bonding": 3, "is_polar": false, "nearest_neighbours_Å": {"Ni–Zn": 2.54, "Ti–Cu": 2.54, "Ti–Ni": 2.54}, "neighbours": {"Ti": "4 Ni at 2.54 Å, 4 Cu at 2.54 Å and 6 Zn at 2.94 Å", "Ni": "4 Ti at 2.54 Å, 4 Zn at 2.54 Å and 6 Cu at 2.94 Å", "Cu": "4 Ti at 2.54 Å, 4 Zn at 2.54 Å and 6 Ni at 2.94 Å", "Zn": "4 Ni at 2.54 Å, 4 Cu at 2.54 Å and 6 Ti at 2.94 Å"}, "lowest_mixture_of_other_formulas": [{"formula": "TiCu2Zn", "space_group": "Fm-3m", "share_of_atoms": 0.5, "formation_energy_eV_per_atom": -0.19, "structure_is_from": "the Materials Project"}, {"formula": "TiNi2Zn", "space_group": "Fm-3m", "share_of_atoms": 0.5, "formation_energy_eV_per_atom": -0.41, "structure_is_from": "the Materials Project"}], "energy_above_that_mixture_meV_per_atom": 19}, "structure": {"cell": {"a": 5.875}, "sites": [["Ti", "4a", 0, 0, 0], ["Ni", "4c", 0.25, 0.25, 0.25], ["Cu", "4d", 0.75, 0.75, 0.75], ["Zn", "4b", 0.5, 0.5, 0.5]], "relaxed_in": "r²SCAN", "before_relaxation": {"source": "a calculated one from the Open Quantum Materials Database", "space_group": "F-43m", "cell": {"a": 5.908}, "sites": [["Ti", "4a", 0, 0, 0], ["Ni", "4c", 0.25, 0.25, 0.25], ["Cu", "4d", 0.75, 0.75, 0.75], ["Zn", "4b", 0.5, 0.5, 0.5]]}}, "notes_on_the_results": {"notes": ["No lower state came from starting with parallel or opposed spins."]}, "run_times": {"relaxation_and_ground_state": ["The learned potential PET-OMat, first guess at the structure, which DFT may not use (4 atoms): 8 s on 4 vCPUs (AMD EPYC).", "r²SCAN single point, 12 runs: from 5 s (4 atoms, 864 k-points, light settings) to 29 s (8 atoms, 432 k-points, spin-polarised, light settings) on 4 vCPUs (AMD EPYC), summing to 2.5 min.", "r²SCAN relaxation, 2 runs (4 atoms): 9 s (9×9×9 k-mesh, 5 steps) and 16 s (16×16×16 k-mesh, 4 steps) on 4 vCPUs (AMD EPYC).", "r²SCAN single point with band energies (4 atoms, 1,024 k-points, bands at 145 k-points): 10 s on 4 vCPUs (AMD EPYC).", "Together these used 13 vCPU-minutes."]}}